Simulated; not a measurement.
{"material": "amorphous La₄₆Ti₂₈Ge₂₆ oxide", "family": "optical oxide films and glasses", "design": {"base": "La", "second": "Ge", "second_percent": 26, "third": "Ti", "third_percent": 28, "fourth": null, "fourth_percent": 0}, "nominal_atomic_percent": {"Ge": 9.39, "La": 16.61, "O": 63.9, "Ti": 10.11}, "method": "The learned potential PET-MAD-S 1.6 cooled 6 melts of about 97 atoms (starting temperature 3500 to 4200 K) at 78 to 93 K/ps, with its pressure corrected to DFT's, to 45% of their starting temperature, and then to 300 K in a few ps. r²SCAN+rVV10 then relaxed each glass's atoms and volume at 0 K. Springs kept the hot anions from pairing. So fast a quench leaves more disorder than a real glass has, and the composition may really crystallise or unmix. VASP then calculated the cells in r²SCAN+rVV10 at one k-point, without spin. A cell counts as relaxed if no force is over 0.15 eV/Å. A learned potential proposes how the ions follow a strain or a field, and directions in which it slides are pinned. That can leave one cell's modulus a fifth too high. The moduli are Voigt's averages, an upper bound. Neighbours are counted within 1.32 times the cation's usual distance to its three nearest anions, and their means are over the cations. The mean bond length averages each kind of bond's median. The formation energy is from the elements' crystals and molecules, whose runs had their own cutoff and k-meshes, with no correction. The electrons' responses are plain r²SCAN's. The spectrum is of independent electrons on a finer mesh, with the empty bands raised by HSE06's shift. Tauc's line is fitted where α is 30,000 to 200,000 per cm, and no gap is given where it ends well below the cells' lowest transitions. The index is at 633 nm, from ε∞ in a finite field, with that spectrum's dispersion.", "check_against_measurements": {"summary": "Against measurements on dense films and bulk glasses of oxides and oxynitrides, this method's mean error, and its root-mean-square error in a change, were: density 1% low and 5% (45 cases); Young's modulus 18% low and 21% (29 cases); index 1% high and 3% (34 cases); dielectric constant κ 3% low and 37% (76 cases); Tauc gap 13% low and 23% (31 cases, and 1 with no value). Over amorphous materials of all sorts, they were 1% high and 2% for 50 bond lengths, and 1% high and 13% for 53 coordination numbers. No formation energy or thermal conductivity was compared.", "properties": {"density": {"bar": "met", "least_change_taken_as_resolved": "12%"}, "Young's modulus": {"bar": "missed, with an error in a change of 21% (23% among films), against a bar of 11% and 64% for predicting no change", "least_change_taken_as_resolved": "26%"}, "refractive index": {"bar": "missed, with an error in a change of 4.1% among films, against a bar of 3.5% and 19% for predicting no change", "least_change_taken_as_resolved": "7%"}, "dielectric constant κ": {"bar": "missed, with an error in a change of 37% (45% among films), against a bar of 15% and 90% for predicting no change", "least_change_taken_as_resolved": "57%"}, "Tauc gap": {"bar": "missed, with an error in a change of 23%, against a bar of 9% and 39% for predicting no change", "least_change_taken_as_resolved": "26%"}, "mean bond length": {"bar": "missed, with an error in a change of 2.7% among films, against a bar of 2% and 22% for predicting no change", "least_change_taken_as_resolved": "4%"}, "mean coordination number": {"bar": "missed, with an error in a change of 13% (15% among films), against a bar of 10% and 69% for predicting no change", "least_change_taken_as_resolved": "17%"}}}, "known_limit": "In the comparison with measurements, five of nine films with much La or Zr had a calculated κ of 1.6 to 1.8 times the measured one, though two of LaLuO₃ had a third too little. So a rise in κ that comes from adding either may not be real.", "density_g_per_cm3": {"mean": 5.246, "standard_error": 0.034, "cells": 6}, "youngs_modulus_gpa": {"mean": 84.716, "standard_error": 3.884, "cells": 6}, "refractive_index": {"mean": 2.029, "standard_error": 0.01, "cells": 4}, "static_dielectric_constant": {"mean": 18.7, "standard_error": 0.86, "cells": 4}, "tauc_gap_ev": {"mean": 4.872, "standard_error": 0.046, "cells": 4}, "mean_coordination": {"mean": 5.967, "standard_error": 0.043, "cells": 6}, "mean_bond_length_angstrom": {"mean": 2.224, "standard_error": 0.005, "cells": 6}, "formation_energy_ev_per_atom": {"mean": -3.146, "standard_error": 0.009, "cells": 6}, "reuss_lower_bound_on_youngs_modulus_gpa": 76.86, "neighbours": {"Ge": {"O": {"number": 4.236, "median_distance_angstrom": 1.774}}, "La": {"O": {"number": 7.5, "median_distance_angstrom": 2.506}}, "O": {"Ge": {"number": 0.626, "median_distance_angstrom": 1.774}, "La": {"number": 1.935, "median_distance_angstrom": 2.506}, "Ti": {"number": 0.806, "median_distance_angstrom": 1.898}}, "Ti": {"O": {"number": 5.085, "median_distance_angstrom": 1.898}}}, "spectrum": {"note": "Near and below the gap it includes the defect states that so fast a quench leaves.", "photon_energy_ev": [3.9, 4.4, 4.9, 5.4, 5.9, 6.4, 6.9, 7.4, 7.9], "epsilon_2": [0.0, 0.0, 0.045, 0.65, 2.108, 2.928, 3.437, 4.231, 4.503]}, "notes_on_the_results": {"remarks": ["HSE06's highest filled and lowest empty levels at Γ, which may be a defect's, lie 4.62, 4.61, 4.95, 4.76 eV apart in the cells. It puts the six levels on each side of the gap 1.23 eV further apart, on average, than r²SCAN does.", "Tauc's line is fitted to the cells' mean r²SCAN spectrum of independent electrons, raised by that much, where α is 30,000 to 200,000 cm⁻¹. α first reaches 10,000 cm⁻¹ at 5.00 eV and 100,000 cm⁻¹ at 5.50 eV.", "The cells' own indices are 2.015, 2.013, 2.057, 2.033, and those cells' mean density is 5.243 g/cm³."]}, "run_times": ["melt and quench on the learned potential PET-MAD-S 1.6 (with VASP's single points, to correct its pressure), 6 runs (97 atoms): 8,256 to 12,865 s each on 4 vCPUs (AMD EPYC).", "r²SCAN+rVV10 relaxation in VASP, 6 runs (97 atoms): 1,019 to 5,499 s each on 16 vCPUs (AMD EPYC, Intel Xeon).", "r²SCAN response to a field in VASP, 4 runs (97 atoms): 1,835 to 3,409 s each on 16 vCPUs (AMD EPYC, Intel Xeon).", "r²SCAN+rVV10 force constants in VASP, 4 runs (97 atoms): 1,465 to 4,775 s each on 16 vCPUs (AMD EPYC).", "r²SCAN+rVV10 elastic constants in VASP, 6 runs (97 atoms): 2,685 to 7,006 s each on 16 vCPUs (AMD EPYC, Intel Xeon).", "HSE06 levels in VASP, 4 runs (97 atoms): 316 to 751 s each on 16 vCPUs (AMD EPYC, Intel Xeon).", "r²SCAN optical spectrum in VASP, 4 runs (97 atoms): 945 to 2,281 s each on 16 vCPUs (AMD EPYC)."]}